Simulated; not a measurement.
{"formula": "Ta3Nb4Ni6", "space_group": "R-3m", "property": "relaxed structure and formation energy", "method": {"name": "r²SCAN", "program": "dft", "known_error": "On alloys and other crystals with few anions or none in our tests, it missed measured formation enthalpies by 0.05 eV per atom and volumes by 1.5% on average. Its competing phases and elements may have used any of our builds. Put on one zero, their energies agreed within 0.13 meV per atom in nine of ten, but about one magnetic run in fifty ended in another state."}, "notes": ["A learned potential took the relaxation's first steps, and DFT finished it. No distortion of lower symmetry was looked for, except any that an order of spins or orbitals brings, so the crystal may be unstable against one.", "The values with spin–orbit coupling rest on a further run, with no atom moved. All the others leave it out.", "The hull is built from a list of measured and predicted phases of these elements, in the same method. Most of those were relaxed by a learned potential and then loosely by DFT, which in a few left the potential's cell as it was.", "In our tests the cohesive energies of 22 transition metals missed by 0.4 eV per atom on average, and a compound carries its elements' errors in proportion.", "The states at the Fermi level are averaged over about 0.1 eV.", "A label such as Ta1 counts that element's sites, in the structure's order.", "The formation energy is relative to bcc Ta, bcc Nb and ferromagnetic fcc Ni.", "Our list of phases has no other structure of this formula, so none was compared."], "structure": {"cell": {"a": 4.914, "c": 26.626}, "sites": [["Ta", "3a", 0, 0, 0], ["Ta", "6c", 0, 0, 0.1646], ["Nb", "6c", 0, 0, 0.3468], ["Nb", "6c", 0, 0, 0.4518], ["Ni", "18h", 0.1637, 0.8363, 0.7452]], "relaxed_in": "r²SCAN", "before_relaxation": {"source": "a guess, made by putting other elements into another crystal's structure, and relaxing or resizing it with learned potentials", "space_group": "R-3m", "cell": {"a": 4.938, "c": 26.578}, "sites": [["Ta", "3a", 0, 0, 0], ["Ta", "6c", 0, 0, 0.1652], ["Nb", "6c", 0, 0, 0.345], ["Nb", "6c", 0, 0, 0.4515], ["Ni", "18h", 0.1644, 0.8356, 0.746]]}}, "values": {"formation_energy_eV_per_atom": -0.241, "energy_above_hull_meV_per_atom": 2, "cohesive_energy_eV_per_atom": 6.2, "band_gap_eV": 0.0, "states_at_fermi_level_per_eV_per_atom": 1.03, "unenhanced_sommerfeld_coefficient_mJ_per_K2_per_mol_of_atoms": 2.42, "density_g_per_cm3": 11.33, "volume_Å3_per_atom": 14.28, "magnetic_order": "none", "formation_energy_with_spin_orbit_eV_per_atom": -0.244, "band_gap_with_spin_orbit_eV": 0.0, "states_at_fermi_level_with_spin_orbit_per_eV_per_atom": 1.03, "dimensions_of_bonding": 3, "is_polar": false, "nearest_neighbours_Å": {"Ni–Ni": 2.41, "Ta–Ni": 2.54, "Nb–Nb": 2.57}, "neighbours": {"Ta1": "6 Ni at 2.54 Å and 6 Nb at 2.86 Å [icosahedron]", "Ta2": "6 Ni (3 at 2.71 and 3 at 2.78 Å), 3 Ta at 2.84 Å and 6 Nb (3 at 3.09 and 3 at 3.14 Å)", "Nb1": "4 Nb (1 at 2.80 and 3 at 2.93 Å), 9 Ni (3 at 2.82 and 6 at 3.01 Å) and 3 Ta at 2.86 Å", "Nb2": "2 Nb at 2.57 and 2.80 Å, 6 Ni at 2.68 Å and 6 Ta (3 at 3.09 and 3 at 3.14 Å)", "Ni": "4 Ni (2 at 2.41 and 2 at 2.50 Å), 3 Ta (1 at 2.54, 1 at 2.71 and 1 at 2.78 Å) and 5 Nb (2 at 2.68, 1 at 2.82 and 2 at 3.01 Å) [icosahedron]"}, "lowest_mixture_of_other_formulas": [{"formula": "TaNb6Ni6", "space_group": "R-3m", "share_of_atoms": 0.667, "formation_energy_eV_per_atom": -0.224, "structure_is_by_analogy": true}, {"formula": "Ta2Ni", "space_group": "I4/mcm", "share_of_atoms": 0.231, "formation_energy_eV_per_atom": -0.253, "structure_is_from": "the Materials Project"}, {"formula": "TaNi3", "space_group": "I4/mmm", "share_of_atoms": 0.103, "formation_energy_eV_per_atom": -0.341, "structure_is_from": "the Materials Project"}], "energy_above_that_mixture_meV_per_atom": 2}, "notes_on_the_results": {"notes": ["The relaxed crystal is itself among the listed phases, one built by analogy with a form of Ta₃Nb₄Co₆.", "No lower state came from starting with parallel or opposed spins. The first, coarse run had moments, which died in the relaxation."]}, "run_times": {"relaxation_and_ground_state": ["The learned potential PET-OMat, first guess at the structure, which DFT may not use (13 atoms): 8 s on 4 vCPUs (AMD EPYC).", "r²SCAN single point, 16 runs (13 atoms): from 10 s (196 k-points, light settings) to 45 s (196 k-points, spin-polarised, light settings) on 4 vCPUs (AMD EPYC), summing to 7.6 min.", "r²SCAN single point, 5 runs (spin-polarised, light settings): from 16 s (13 atoms, 196 k-points) to 37 s (26 atoms, 128 k-points) on 16 vCPUs (AMD EPYC), summing to 2.0 min.", "r²SCAN relaxation, 2 runs (13 atoms, 256 k-points, spin-polarised, 5 steps): 21 to 23 s each on 16 vCPUs (AMD EPYC).", "r²SCAN single point with band energies (13 atoms, 256 k-points, bands at 150 k-points): 11 s on 16 vCPUs (AMD EPYC).", "r²SCAN single point with density of states (13 atoms, 108 k-points, 864-point k-mesh for the density of states): 9 s on 16 vCPUs (AMD EPYC).", "r²SCAN+SOC single point with density of states (13 atoms, 108 k-points, 864-point k-mesh for the density of states): 31 s on 16 vCPUs (AMD EPYC).", "Together these used 89 vCPU-minutes."]}}